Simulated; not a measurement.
{"formula": "Sr3Co2O4Cl2", "space_group": "I4/mmm", "property": "lattice thermal conductivity", "of": {"temperature_K": 300}, "method": {"name": "the phonons' Boltzmann equation with three-phonon, four-phonon and isotope scattering but none by spins, and wave-like tunnelling between branches, on forces from r²SCAN+U", "program": "The DFT code, phono3py 4.13 and FourPhonon 1.3, with our own scripts for the force constants", "known_error": "Our test against measurement left out runs that failed such a check."}, "notes": ["The crystal is taken as perfectly ordered, and any mixing of its elements on one kind of site, as in a solid solution, would usually lower the conductivity, and greatly if their masses differ widely.", "An element's sites are numbered in the order in which the structure lists them.", "Wavevectors q are in the reciprocal axes of the conventional cell.", "The remaining notes are on the crystal's structure and ground state.", "In our tests on oxides, the gap in r²SCAN with a U missed measured ones by 0.5 eV on average, and was about as often too wide as too narrow.", "r²SCAN+U can choose the wrong magnetic order, or give one to a crystal that really has none."], "caution": "Some of these results are doubtful; see the notes after them.", "structure": {"cell": {"a": 4.013, "c": 22.365}, "sites": [["Sr", "2a", 0, 0, 0], ["Sr", "4e", 0, 0, 0.1505], ["Co", "4e", 0, 0, 0.4249], ["O", "8g", 0, 0.5, 0.0768], ["Cl", "4e", 0, 0, 0.2973]], "relaxed_in": "r²SCAN+U (U = 2.3 eV on Co)", "starting_structure": "a calculated one from the Materials Project"}, "values": {"conductivity_W_per_m_K": null}, "ground_state": {"method": "r²SCAN+U", "program": "dft", "energy_above_hull_meV_per_atom": 26, "magnetic_order": "antiferromagnetic"}, "notes_on_the_results": {"notes": ["Those differ slightly, which adds to the error of any difference between the runs, and can by itself fail a check.", "The conductivity isn't settled, since the fitted force constants miss the cubic forces by 28.0%, where the limit is 25%. That is a failure of the fit, which in a magnet or a metal can come of the electrons changing their state as the atoms move.", "The solution itself came to 3.49 W/(m K), as a mean over directions. That and the figures below may be far off, and count as no values. The force constants were fitted to the forces in 42 randomly displaced supercells, with Born charges found by perturbation theory with PBEsol+U, on the crystal as relaxed in that, with a U of 3.32 eV on Co.", "By direction, the solution came to 4.68 W/(m K) in the plane of a and b, and 1.11 along c.", "The forces are those of the antiferromagnetic state that was calculated, at 0 K. Its spins or orbitals then have less symmetry than the crystal, so the fit averages the force constants over their domains, and misses the harmonic forces by 7.0%. Heat that the spins carry is left out, and so is their scattering of phonons. That scattering would lower the lattice's part, above all where the spins are disordered. In our test at 300 K, MnF₂, MnO and MnTe, and NiO and Fe₂O₃ with a U, came out at 0.7 to 1.4 times their measured conductivities, but Cr₂O₃ at 3.4 times.", "The heat capacity is 2.24 MJ/(m³ K). In displacements as large as classical thermal motion's, the cubic forces are 18% of the harmonic ones. The strongest bonds set that figure, which says little of a loosely held atom. Over all the modes, most of which carry little heat, the phonons' widths are on average 3.1% of their frequencies. Four-phonon collisions make 8% of the scattering of those that carry the heat.", "Half of the heat is carried by phonons below 82 cm⁻¹, and nine tenths below 315, in a spectrum that reaches 611. Half is carried by free paths of over 7.2 nm, in modes that hold 2.8% of the heat capacity. Half is carried by phonons that are faster than 2.7 km/s, and half by those that live longer than 3.2 ps. These medians follow whichever modes still carry the heat, so more scattering can raise them. Those figures are of the mean over directions. In the worst one, half of the heat is carried by modes that hold 0.27% of the heat capacity, and the carriers' velocities have a median component that way of 1.4 km/s, and their lifetimes a median of 8.0 ps. In the best, those are 1.9%, 2.5 km/s and 3.0 ps.", "By frequency, in steps of 50 cm⁻¹ from zero, the shares of the heat are 27, 31, 14, 6, 7, 4, 3, 3 and 3%, with 3% above 450. By branch, counted from the lowest at each wavevector, the first 6 carry 12, 25, 15, 7, 3 and 3%, and the other 27 together 35%.", "These are the 8 modes with the largest shares of the heat on this mesh of 726 wavevectors, each with its number of equivalent wavevectors, its frequency, speed and lifetime, and their joint share: branch 2 at q = (1/11, 0, 0), ×4, 31 cm⁻¹, 4.0 km/s, 29 ps, 4.0%; branch 2 at q = (1/11, 0, 1/3), ×8, 34 cm⁻¹, 3.9 km/s, 19 ps, 3.8%; branch 3 at q = (1/11, 0, 1/3), ×8, 47 cm⁻¹, 5.2 km/s, 8.6 ps, 3.2%; branch 3 at q = (1/11, 0, 0), ×4, 43 cm⁻¹, 5.5 km/s, 10 ps, 2.6%; branch 4 at q = (1/11, 1/11, 1/3), ×8, 70 cm⁻¹, 5.2 km/s, 6.4 ps, 2.0%; branch 1 at q = (1/11, 0, 0), ×4, 20 cm⁻¹, 2.7 km/s, 24 ps, 1.5%; branch 2 at q = (2/11, 1/11, 1/3), ×16, 54 cm⁻¹, 3.7 km/s, 5.6 ps, 1.4%; branch 2 at q = (1/11, 0, 2/3), ×8, 40 cm⁻¹, 3.4 km/s, 12 ps, 1.4%. The modes nearest Γ also stand for the longer waves that the mesh misses, so their shares, and those of the lowest frequencies, depend on the mesh.", "It would be 8% higher without four-phonon scattering, 1% higher with one isotope of each element, and the same by relaxation times. Tunnelling between modes gives 9% of it, or 0.33 W/(m K), which is left out of the shares of the heat above. Our own correction for the longest sound waves, which phono3py's mesh samples poorly, gives 9% of the conductivity. In grains of 100 nm, whose walls scatter every phonon, it is 2.96 W/(m K), or 85% as much. That includes 0.33 W/(m K) of tunnelling, which was calculated again with the walls' scattering added to the modes' widths. Of the heat in those grains, tunnelling aside, half is carried below 100 cm⁻¹ and nine tenths below 338, and the lowest three branches carry 44%. With tunnelling, the conductivity within such a grain is 4.00 W/(m K) along a, 4.00 along b and 0.87 along c. Tunnelling isn't calculated again for the mean values without four-phonon scattering and with one isotope of each element, but is held at 0.33 W/(m K).", "By the fitted force constants, the lowest optical mode at Γ is 68 cm⁻¹, moving the atoms mostly perpendicular to c, with 62% of its kinetic energy on Sr (62% on Sr2), 19% on Co and 10% on Cl; and the lowest mode of the waves that double the cell, at the zone-boundary point q = (0, 0, 1), is 32 cm⁻¹, moving the atoms mostly perpendicular to c, with 54% of its kinetic energy on Sr (30% on Sr2 and 23% on Sr1), 27% on Co and 14% on O. Under 40 cm⁻¹ the fit can be off by tens of cm⁻¹, and can hide a weak instability. A mode can be low because its atoms are heavy, so these shares needn't show which atom is held most loosely.", "In its harmonic spectrum, by frozen waves, a mode at Γ or on the zone's boundary is too soft, beside the calculation's noise, to be sure of its frequency or that it's real."]}, "run_times": {"this_property": ["Drawing of randomly displaced supercells: 1 s on 4 vCPUs (AMD EPYC).", "r²SCAN+U single point, 41 runs (spin-polarised): from 46 s (66 atoms, 3 k-points) to 13 min (110 atoms, 6 k-points) on 16 vCPUs (AMD EPYC), summing to 2.7 h.", "r²SCAN+U single point (110 atoms, 2 k-points, spin-polarised): 2.4 min on 32 vCPUs (AMD EPYC).", "r²SCAN+U single point, 3 runs (spin-polarised): from 16 min (66 atoms, 3 k-points) to 29 min (88 atoms, 2 k-points) on 16 vCPUs (AMD EPYC), summing to 64 min.", "r²SCAN+U single point (88 atoms, 4 k-points, spin-polarised): 40 min on 32 vCPUs (Intel Xeon).", "r²SCAN+U single point, with its SCF unconverged (88 atoms, 4 k-points, spin-polarised): 13 min on 16 vCPUs (AMD EPYC).", "PBEsol+U single point, 4 runs (22 atoms, spin-polarised): from 11 s (20 k-points, light settings) to 16 s (32 k-points) on 4 vCPUs (AMD EPYC), summing to 53 s.", "PBEsol+U single point (22 atoms, 189 k-points, spin-polarised): 16 s on 16 vCPUs (AMD EPYC).", "PBEsol+U search for the lowest filling of the orbitals, 2 runs (22 atoms, spin-polarised, light settings): 8 s (15 k-points) and 3.3 min (9 k-points) on 4 vCPUs (AMD EPYC).", "PBEsol+U relaxation (22 atoms, 32 k-points, spin-polarised, 6 steps): 17 s on 16 vCPUs (AMD EPYC).", "PBEsol+U single point with band energies, 2 runs (22 atoms, 189 k-points, spin-polarised): 18 s (bands at 16 k-points) and 24 s (bands at 44 k-points) on 16 vCPUs (AMD EPYC).", "PBEsol+U DFPT permittivity and Born charges with their ground state (22 atoms, 48 k-points, 256-point k-mesh for the field's response in a reduced basis, spin-polarised): 8.3 min on 16 vCPUs (AMD EPYC).", "phono3py and FourPhonon, phonon Boltzmann transport with three-phonon scattering and randomly sampled four-phonon processes, after a fit of force constants to given forces (11 atoms, 726 three-phonon q-points): 3.6 min on 16 vCPUs (AMD EPYC).", "Together these used 91 vCPU-hours."]}}